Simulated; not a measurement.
{"formula": "MnCoSn", "space_group": "Pmmn", "property": "Mössbauer parameters", "of": {"nucleus": "119Sn"}, "method": {"name": "r²SCAN", "program": "dft", "known_error": "In our tests its isomer shifts missed 27 measured ones by 0.12 mm/s on average, and its splittings were typically a quarter off, and too large for tin(II)."}, "notes": ["The parameters are for atoms at rest. Velocities are for the γ ray of 23.87 keV. The splitting has the sign of eQVzz, for the excited level's tabulated quadrupole moment Q of −132 mb (Stone, IAEA, INDC(NDS)-0833, 2021). A site's number counts its element's sites in the structure's order.", "The hyperfine field rests on the calculated magnetic order, leaves out its orbital and dipolar parts, and isn't given as a value. At Sb in Pd₂MnSb it was 15% too large (Phys. Rev. C 13, OSTI 7362589).", "The isomer shift is against CaSnO₃ or SnO₂, from the density at the nucleus by a straight line that is fitted to the measured shifts of 27 sites. How well it ranks similar crystals hasn't been tested.", "Spin–orbit coupling is left out, which can move the gradients at and beside Sn. In our tests it moved some heavy elements' by next to nothing, and Bi's in Bi₂Se₃ by over half.", "The gradients are those of the magnetic state, whose order, uneven filling of the orbitals or slight distortion can give a site a gradient or an asymmetry that the structure's symmetry forbids.", "Where the asymmetry is near 1, the signs and Vzz's axis say little.", "The remaining notes are on the crystal's structure and ground state.", "r²SCAN puts the magnetic metals Cr, Fe and Co too low in energy beside many of their compounds, so one that has been made can seem unstable, most of all where that element is among its competing phases. r²SCAN puts grey tin, the reference for Sn, about 0.1 eV per atom too far below white tin, the metal (against the real difference in Mehl et al., arXiv:2010.07168). So a metal's formation energy can be about 0.1 eV too high for each Sn atom, as our fit to measured intermetallics also finds, with a wide scatter. That changes its energy above the hull only where elemental Sn is a competing phase.", "r²SCAN can give a metal moments that are too large, or that the real one lacks, and can choose the wrong order.", "r²SCAN's large moments on Mn made several metals' volumes over 5% too large in our tests."], "caution": "The crystal's structure or ground state is in some doubt; see the notes after the results.", "structure": {"origin_choice": 2, "cell": {"a": 4.111, "b": 5.39, "c": 8.387}, "sites": [["Mn", "4e", 0.25, 0.0003, 0.2479], ["Co", "2a", 0.25, 0.25, 0.6508], ["Co", "2b", 0.25, 0.75, 0.8474], ["Sn", "2a", 0.25, 0.25, 0.9502], ["Sn", "2b", 0.25, 0.75, 0.5488]], "relaxed_in": "r²SCAN", "starting_structure": "a calculated one from the Open Quantum Materials Database"}, "values": {"sites": {"Sn1": {"isomer_shift_mm_per_s": 1.59, "quadrupole_splitting_mm_per_s": 1.27, "Vzz_1e21_V_per_m2": -14.3, "asymmetry": 0.66, "Vzz_axis": "along c (towards a neighbouring Co)", "contact_hyperfine_field_T": null}, "Sn2": {"isomer_shift_mm_per_s": 1.56, "quadrupole_splitting_mm_per_s": 1.29, "Vzz_1e21_V_per_m2": -13.6, "asymmetry": 0.94, "Vzz_axis": "along c (towards a neighbouring Co)", "contact_hyperfine_field_T": null}}, "mean_isomer_shift_mm_per_s": 1.58}, "ground_state": {"method": "r²SCAN", "program": "dft", "energy_above_hull_meV_per_atom": 118, "magnetic_order": "antiferromagnetic"}, "notes_on_the_results": {"notes": ["At Sn1 the calculation gives a contact hyperfine field of size 8.1 T.", "At Sn2 the calculation gives a contact hyperfine field of size 23.7 T.", "By Löwdin's projections, Sn1's valence shell holds 1.49 s and 3.21 p electrons, of which the p orbital along the axis of Vzz holds 1.16 electrons, and the two across it 1.02 each on average; Sn2's valence shell holds 1.49 s and 3.22 p electrons, of which the p orbital along the axis of Vzz holds 1.15 electrons, and the two across it 1.03 each on average. These counts move charge from anions to cations, so they compare only between sites with like neighbours, and to about 0.03 electron. In our tests an imbalance of under 0.2 electron followed the gradient poorly. In a few test crystals an s electron was worth about +3.6 mm/s of shift, and a p electron −0.4.", "The remaining notes are on the crystal's structure and ground state.", "The crystal's structure is within 0.1 Å of space group Cmcm.", "The crystal's relaxation began in space group P6_3/mmc with 6 atoms in the primitive cell, and didn't keep that symmetry.", "Against the structure on which the magnetic orders were first compared, the lowest one's relaxation strains the crystal by up to 10.5% and shifts atoms by up to 0.52 Å."]}, "run_times": {"this_property": ["r²SCAN single point with electric field gradients, 2 runs (24 atoms, spin-polarised): 2.7 min (252 k-points) and 4.4 min (504 k-points) on 16 vCPUs (AMD EPYC).", "r²SCAN single point (24 atoms, 252 k-points, spin-polarised): 2.8 min on 16 vCPUs (AMD EPYC).", "Together these used 2.6 vCPU-hours."]}}